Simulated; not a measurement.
{"formula": "LaNi2Al2", "space_group": "P4/nmm", "property": "Bader charges", "method": {"name": "r²SCAN, with Bader's analysis of the density", "program": "our DFT code", "known_error": "In our tests on over 100 crystals, our DFT code's and VASP's mean charges of an element differed by 0.01 e in the median, and by about 0.3 e at most, in perchlorates, where our DFT code's match a calculation with all the electrons."}, "notes": ["Sites are numbered by element in the order of the structure's list, and are given only where an element's atoms differ by 0.05 e or more.", "A Bader charge is not an oxidation state: in a salt it's usually smaller, and in an alloy it also counts how the atoms share the space.", "Our own script averages the atoms' charges, and gives any maximum of the density on a bond between two like atoms of a non-metal or metalloid to those atoms.", "Electrons between the atoms, as in an electride, count as an atom's unless the density has a maximum there."], "values": {"mean_charges_e": {"La": 1.45, "Ni": -1.91, "Al": 1.19}, "charges_of_unlike_sites_e": {"Ni1": -1.59, "Ni2": -2.24, "Al1": 1.11, "Al2": 1.26}, "mean_basin_volumes_Å3": {"La": 21.4, "Ni": 22.7, "Al": 10.7}}, "structure": {"origin_choice": 2, "cell": {"a": 4.254, "c": 9.732}, "sites": [["La", "2c", 0.25, 0.25, 0.2423], ["Ni", "2a", 0.75, 0.25, 0], ["Ni", "2c", 0.25, 0.25, 0.6312], ["Al", "2b", 0.75, 0.25, 0.5], ["Al", "2c", 0.25, 0.25, 0.8856]], "relaxed_in": "r²SCAN", "starting_structure": "a calculated one from the Alexandria database"}, "ground_state": {"method": "r²SCAN", "program": "our DFT code", "energy_above_hull_meV_per_atom": 75, "magnetic_order": "none"}, "run_times": {"this_property": ["Our DFT code, r²SCAN single point with Bader charges (10 atoms, 486 k-points): 44 s on 4 vCPUs (AMD EPYC)."]}}